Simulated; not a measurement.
{"formula": "LaScCo10", "space_group": "Pmmm", "property": "magnetic ground state among collinear orders", "method": {"name": "r²SCAN", "program": "dft", "known_error": "On metals of V to Ni other than oxides and halides in our tests, it told rightly whether a magnet has a net moment or is an antiferromagnet in 82 of 96, made strong magnets' net moments 14% too large on average, and gave moments to 13 of 22 that have no magnetic order. Its competing phases and elements may have used any of our builds. Put on one zero, their energies agreed within 0.13 meV per atom in nine of ten, but about one magnetic run in fifty ended in another state."}, "notes": ["The moments are spins alone, and a site's is that within a sphere whose radius is about 0.4 of its atom's shortest bond.", "A label such as Co1 counts that element's sites, in the structure's order.", "Moments that are too large can reverse the polarisation's sign, as they do in iron.", "r²SCAN puts the magnetic metals Cr, Fe and Co too low in energy beside many of their compounds, so one that has been made can seem unstable, most of all where that element is among its competing phases.", "In our tests r²SCAN made most magnetic metals' net moments too large, a few by over half. A weak moment can be several times too large, and even a large one may not be real."], "caution": "Some of these results are doubtful; see the notes after them.", "values": {"magnetic_order": "ferromagnetic", "kind_of_order_is_decided_in_this_method": true, "net_moment_μB_per_formula_unit": 15.59, "magnetisation_T": 1.09, "site_moments_μB": {"La": -0.27, "Sc": -0.34, "Co1": 1.84, "Co2": 1.72, "Co3": 1.86, "Co4": 1.79, "Co5": 1.87}, "spin_polarisation_at_fermi_level_percent": -62, "list_of_orders": [{"order": "parallel spins", "energy_meV_per_magnetic_atom": 0}, {"order": "spins opposed in none of the Co4–Co5 pairs at 2.36 Å, none of the Co1–Co5 pairs at 2.41 Å, all of the Co2–Co5 pairs at 2.56 Å and none of the Co3–Co3 pairs at 2.66 Å", "energy_meV_per_magnetic_atom": 54}, {"order": "spins opposed in none of the Co4–Co5 pairs at 2.36 Å, all of the Co1–Co5 pairs at 2.41 Å, none of the Co2–Co5 pairs at 2.56 Å and none of the Co3–Co3 pairs at 2.66 Å", "energy_meV_per_magnetic_atom": 179}, {"order": "spins opposed in all of the Co4–Co5 pairs at 2.36 Å, all of the Co1–Co5 pairs at 2.41 Å, none of the Co2–Co5 pairs at 2.56 Å and none of the Co3–Co3 pairs at 2.66 Å (0.7 to 2.0 μB on Co)", "energy_meV_per_magnetic_atom": 259}]}, "structure": {"cell": {"a": 3.966, "b": 4.82, "c": 8.707}, "sites": [["La", "1a", 0, 0, 0], ["Sc", "1g", 0, 0.5, 0.5], ["Co", "1d", 0.5, 0, 0.5], ["Co", "1f", 0.5, 0.5, 0], ["Co", "2q", 0, 0, 0.3472], ["Co", "2r", 0, 0.5, 0.2056], ["Co", "4v", 0.5, 0.2553, 0.2614]], "relaxed_in": "r²SCAN", "starting_structure": "a calculated one from the Alexandria database"}, "ground_state": {"method": "r²SCAN", "program": "dft", "energy_above_hull_meV_per_atom": 49}, "notes_on_the_results": {"notes": ["By their coarse meshes of k-points, the list's energies can be several meV off.", "The polarisation is averaged over about 0.1 eV, and is negative since it favours the minority spin.", "The opposed moments on La and Sc are too small to count in the order's name, and over 0.5 μB they would make it ferrimagnetic.", "This is the lowest state found from 35 collinear starts. The list's distances and energies, per Co, are from rougher runs with fewer k-points, on the structure relaxed from parallel spins. With the two compared states relaxed and with the full k-points, the best other state lies 46 meV per Co higher. The list leaves out further states, from +60 up."]}}